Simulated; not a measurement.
{"molecule": "AuMe2", "what": "How dimethylgold ionises, takes up an electron and breaks into ions, in the gas", "formula": "C2H6Au", "ligands": {"Me": "methyl"}, "about": "Each species is calculated as one molecule in vacuum, in its lowest form found. Molecules are chosen to fill series, and some have never been made.", "series": ["The ions of MMe2, in the gas", "The ions of AuX2, in the gas", "The ions of AuMeₙ, in the gas", "Ions by the loss of Me from MMe2, in the gas", "Ions by the loss of X from AuX2, in the gas", "Ions by the loss of Me from AuMeₙ, in the gas"], "method": {"program": "PySCF 2.15.1, with density fitting. Our own code converges most of its orbitals, by direct minimisation, moves the atoms, and does some of its sums in a faster order.", "structures": "Relaxed in ωB97X-D3(BJ) and def2-TZVP (def2-SVP on C and H past 12 atoms), with core potentials beyond Kr, and with diffuse s and p functions for an anion. Differences of its forces gave the harmonic vibrations. Hirshfeld's charges and spins rest on spherical, spin-restricted Hartree–Fock atoms in their ground configurations, with fractional fillings.", "search": "A neutral's shapes, conformers and spins were searched with the learned potential OrbMol-v2, and then with DFT. Each ion was relaxed in its likely spins, first in def2-SVP, from the neutral's structure, from forms that the potential proposed and, with up to 8 atoms, from stretched and bent ones. It's the lowest form that any start reached, even if its bonds changed. Other isomers weren't searched for, and may lie lower.", "energies": "Differences of single points on those structures, with all electrons and scalar relativity (X2C), in x2c-TZVPPall with diffuse s, p and d functions (on H, x2c-TZVPall with a diffuse s). Each electronic state is the lowest found in ωB97X-D3(BJ), and the other methods start from it. Open shells are unrestricted, and so is a singlet where that was found to lower it. The main method is ωB97M-V, whose VV10 term is added after convergence, and B2GP-PLYP is a double hybrid. Each species has the spin that is lowest in ωB97M-V, unless all three other functionals put another lower. PBE0, and r²SCAN more so, tend to spread a hole or an extra electron too widely, which makes such ions too stable. An anion counts only if it holds its electron, in ωB97M-V and at its own structure, since the energy of one that doesn't depends on the basis.", "CCSD(T)": "On BHandHLYP's determinant of the same state, in x2c-QZVPPall with diffuse s to f functions (on H, x2c-TZVPPall with diffuse s and p). The empty orbitals are cut to the natural ones with fillings over about 10⁻⁴, and MP2 adds the rest. The valence is correlated, with the outer core of groups 1 to 12 and the filled d shell of groups 13 and 14. It isn't extrapolated to a complete basis.", "shared_terms": "Every method's value includes the same spin–orbit shift, from two-component X2C with Boettger's screening, in a split-valence basis, with 30% exact and 70% non-collinear Slater exchange, whose spin part is scaled where a transition metal's spin would otherwise change. In tests that scaling itself lowered a state by up to 0.14 eV (2% of an ionisation energy), and which states had it isn't recorded. The shift can also miss much of a degenerate level's lowering, which matters most in small radicals of heavy metals. Adiabatic values and thresholds are for 0 K, with the same unscaled zero-point energies. Vertical ones have none. An affinity is positive where the anion lies below the neutral.", "neutrals_whose_search_was_refined_in_PBE0-D3(BJ)_in_dft": ["AuMe", "CH3"]}, "checks_against_measurements": ["On 24 measured vertical ionisation energies of transition metals' compounds (d⁰ and d¹⁰ halides and oxides, metallocenes and two carbonyls), ωB97M-V is off by a mean of 0.22 eV (2.3%), which passes the limit of 5% that was set beforehand, as do its trends. It had no case like this one, so this counts as unchecked.", "On 23 measured adiabatic ionisation energies of transition metals' compounds (small oxides, carbonyls, Cp compounds and three monofluorides), ωB97M-V is off by a mean of 0.22 eV (2.9%), which passes the limit of 5% that was set beforehand, as do its trends. It had no case like this one, so this counts as unchecked.", "On 36 measured adiabatic electron affinities of transition metals' compounds (mostly oxides and carbonyls, with only two halides), ωB97M-V is off by a mean of 0.20 eV (9.8%), which passes the limit of 12% that was set beforehand, as do its trends. It had no case like this one, so this counts as unchecked.", "On 14 measured vertical detachment energies (two thirds of them of metal halides' closed-shell anions), ωB97M-V is off by a mean of 0.13 eV (2.7%), but that is too few to judge. It gave no value for 1 more. Its mean signed error is -2.0%, and its largest is 0.22 eV. Its differences between related molecules are 17% off, and 5 of the 5 that are clearly not zero have the right sign. The other methods' mean errors are PBE0-D3(BJ) 11.1% on 14, r²SCAN-D4 15.0% on 14, B2GP-PLYP-D3(BJ) 5.4% on 14, CCSD(T) 1.2% on 14.", "On 16 measured thresholds of dissociative ionisation (of halomethanes, three hydrides and three carbonyls), ωB97M-V is off by a mean of 0.25 eV (2.1%), which passes the limit of 3% that was set beforehand, as do its trends. It had no case like this one, so this counts as unchecked.", "Vertical affinities and the other thresholds have no check of their own."], "check_of_the_search": "120 of these molecules, of up to 25 atoms, were drawn at random and calculated again from other starts, with twice the search. Of 63 main-group ones, 59 kept their ionisation energies and adiabatic affinity within 0.05 eV (about 0.5% of an ionisation energy), and in 1 a value changed by over 0.2 eV or only one search found the ion. Of 57 with a transition metal, 54 kept their ionisation energies and adiabatic affinity within 0.05 eV (about 0.5% of an ionisation energy), and in none a value changed by over 0.2 eV or only one search found the ion.", "check_in_a_second_code": "Psi4 1.11 repeated ωB97M-V's single points for 56 small molecules drawn at random, from its own first guess and with no search for the electronic state. Of 99 adiabatic ionisation energies and affinities, 88 agree within 0.02 eV (about 0.2% of an ionisation energy, or 1% of an affinity), and 9 differ by over 0.1 eV. In 8 of those Psi4's total energies are the higher, as they would be if it stopped in a higher state. The median difference is 0.3 meV. ", "ionisation": {"vertical_ionisation_energy": {"eV": {"ωB97M-V": 8.45, "PBE0-D3(BJ)": 8.38, "r²SCAN-D4": 8.3, "B2GP-PLYP-D3(BJ)": 8.25, "CCSD(T)": 8.26}, "agreement": "They agree on its sign, and span 0.20 eV (2% of ωB97M-V's).", "of_which_eV": {"spin–orbit": -0.02}}, "adiabatic_ionisation_energy": {"eV": {"ωB97M-V": 7.4, "PBE0-D3(BJ)": 7.4, "r²SCAN-D4": 7.44, "B2GP-PLYP-D3(BJ)": 7.32, "CCSD(T)": 7.34}, "agreement": "They agree on its sign, and span 0.12 eV (2% of ωB97M-V's).", "of_which_eV": {"zero-point": 0.07, "spin–orbit": -0.01}}, "the_ion's_relaxation_from_the_neutral's_structure_in_ωB97M-V_eV": -1.14, "the_orbital_that_is_emptied_in_ωB97M-V": {"percent_on": {"C 2p": 67, "Au 5d": 23, "C 2s": 4}, "rms_radius_Å": 2.0, "without_that_electron_it_is_a": "singlet"}}, "attachment": {"vertical_electron_affinity": {"eV": {"ωB97M-V": 1.76, "PBE0-D3(BJ)": 1.59, "r²SCAN-D4": 1.45, "B2GP-PLYP-D3(BJ)": 1.68, "CCSD(T)": 1.79}, "agreement": "They agree on its sign, and span 0.34 eV (19% of ωB97M-V's).", "of_which_eV": {"spin–orbit": -0.01}}, "adiabatic_electron_affinity": {"eV": {"ωB97M-V": 2.72, "PBE0-D3(BJ)": 2.55, "r²SCAN-D4": 2.44, "B2GP-PLYP-D3(BJ)": 2.65, "CCSD(T)": 2.79}, "agreement": "They agree on its sign, and span 0.35 eV (13% of ωB97M-V's).", "of_which_eV": {"zero-point": 0.04, "spin–orbit": -0.02}}, "anion's_vertical_detachment_energy": {"eV": {"ωB97M-V": 3.42, "PBE0-D3(BJ)": 3.2, "r²SCAN-D4": 3.08, "B2GP-PLYP-D3(BJ)": 3.25, "CCSD(T)": 3.37}, "agreement": "They agree on its sign, and span 0.34 eV (10% of ωB97M-V's).", "of_which_eV": {"spin–orbit": 0.03}}, "the_ion's_relaxation_from_the_neutral's_structure_in_ωB97M-V_eV": -0.93, "the_extra_electron's_orbital_in_the_relaxed_anion_in_ωB97M-V": {"percent_on": {"C 2p": 63, "Au 6s": 16, "Au 5d": 12, "C 2s": 6}, "rms_radius_Å": 1.9, "without_that_electron_it_is_a": "doublet"}}, "breaking": {"a_threshold_is": "The least energy that an electron has to bring, for two parts at rest in their lowest forms. An ion can appear later than that, since no barrier or rate of breaking is calculated, and attachment happens only at the molecule's resonances, which aren't calculated either. A negative threshold means that the step gives out energy. To break a bond into neutrals or an ion pair, an electron usually has to excite the molecule first, which can take several eV more than the energy given. Only the breaks that are listed were calculated, and another, such as one within a ligand or the loss of H2 or HX, may need less.", "breaks": [{"parts": [{"species": "AuMe", "name": "methylgold", "spins": {"AuMe": "singlet", "AuMe⁺": "doublet", "AuMe⁻": "doublet"}, "in_ωB97M-V_eV": {"adiabatic ionisation energy": 9.2, "adiabatic electron affinity": 0.57}}, {"species": "CH3", "name": "methyl radical", "spins": {"CH3": "doublet", "CH3⁺": "singlet", "CH3⁻": "singlet"}, "in_ωB97M-V_eV": {"adiabatic ionisation energy": 9.74, "adiabatic electron affinity": 0.05}}], "thresholds": [{"bond dissociation energy at 0 K": "AuMe2 → AuMe + CH3", "eV": {"ωB97M-V": 1.09, "PBE0-D3(BJ)": 1.12, "r²SCAN-D4": 1.15, "B2GP-PLYP-D3(BJ)": 1.04, "CCSD(T)": 0.98}, "agreement": "They agree on its sign, and span 0.17 eV (16% of ωB97M-V's).", "of_which_eV": {"zero-point": -0.13, "spin–orbit": 0.06}}, {"dissociative ionisation": "e⁻ + AuMe2 → AuMe⁺ + CH3 + 2 e⁻", "eV": {"ωB97M-V": 10.28, "PBE0-D3(BJ)": 10.45, "r²SCAN-D4": 10.61, "B2GP-PLYP-D3(BJ)": 10.51, "CCSD(T)": 10.46}, "agreement": "They agree on its sign, and span 0.33 eV (3% of ωB97M-V's).", "of_which_eV": {"zero-point": -0.15, "spin–orbit": 0.03}, "dissociation_energy_of_AuMe2⁺_into_these_in_ωB97M-V_eV": 2.89}, {"dissociative ionisation": "e⁻ + AuMe2 → AuMe + CH3⁺ + 2 e⁻", "eV": {"ωB97M-V": 10.82, "PBE0-D3(BJ)": 11.12, "r²SCAN-D4": 11.3, "B2GP-PLYP-D3(BJ)": 10.81, "CCSD(T)": 10.79}, "agreement": "They agree on its sign, and span 0.51 eV (5% of ωB97M-V's).", "of_which_eV": {"zero-point": -0.09, "spin–orbit": 0.06}, "dissociation_energy_of_AuMe2⁺_into_these_in_ωB97M-V_eV": 3.43}, {"dissociative attachment": "e⁻ + AuMe2 → AuMe⁻ + CH3", "eV": {"ωB97M-V": 0.52, "PBE0-D3(BJ)": 0.51, "r²SCAN-D4": 0.48, "B2GP-PLYP-D3(BJ)": 0.49, "CCSD(T)": 0.38}, "agreement": "They agree on its sign, and span 0.14 eV (27% of ωB97M-V's).", "of_which_eV": {"zero-point": -0.18, "spin–orbit": 0.05}, "dissociation_energy_of_AuMe2⁻_into_these_in_ωB97M-V_eV": 3.24}, {"dissociative attachment": "e⁻ + AuMe2 → AuMe + CH3⁻", "eV": {"ωB97M-V": 1.03, "PBE0-D3(BJ)": 1.2, "r²SCAN-D4": 1.28, "B2GP-PLYP-D3(BJ)": 1.09, "CCSD(T)": 0.93}, "agreement": "They agree on its sign, and span 0.35 eV (34% of ωB97M-V's).", "of_which_eV": {"zero-point": -0.16, "spin–orbit": 0.06}, "dissociation_energy_of_AuMe2⁻_into_these_in_ωB97M-V_eV": 3.75}, {"ion pair": "e⁻ + AuMe2 → AuMe⁺ + CH3⁻ + e⁻", "eV": {"ωB97M-V": 10.23, "PBE0-D3(BJ)": 10.52, "r²SCAN-D4": 10.75, "B2GP-PLYP-D3(BJ)": 10.56, "CCSD(T)": 10.41}, "agreement": "They agree on its sign, and span 0.52 eV (5% of ωB97M-V's).", "of_which_eV": {"zero-point": -0.18, "spin–orbit": 0.03}}]}], "notes": ["In ωB97M-V the lowest dissociative ionisation here is e⁻ + AuMe2 → AuMe⁺ + CH3 + 2 e⁻, at 10.28 eV. It's the lowest in the other methods too.", "In ωB97M-V the lowest dissociative attachment here is e⁻ + AuMe2 → AuMe⁻ + CH3, at 0.52 eV. It's the lowest in the other methods too."]}, "structures": [{"species": "AuMe2", "spin": "doublet", "⟨S²⟩_in_ωB97M-V": 0.76, "starts_relaxed": {"by the learned potential": 16, "by DFT": 1}, "in_ωB97X-D3(BJ)": {"parts": [{"part": "Au", "count": 1, "Hirshfeld_charge_e": 0.24, "Hirshfeld_spin": 0.36}, {"part": "Me", "count": 2, "distances_Å": {"Au–C": 2.078}, "Hirshfeld_charge_e": -0.12, "Hirshfeld_spin": 0.32}], "angles_degrees": {"C–Au–C": [142]}, "zero_point_energy_eV": 1.921, "atoms_Å": "Au 0.000 0.000 0.000; C -0.240 0.237 -2.050; H -1.135 0.826 -2.241; H -0.296 -0.743 -2.521; H 0.662 0.775 -2.359; C -0.950 -0.790 1.671; H -1.073 -1.863 1.540; H -0.262 -0.566 2.493; H -1.906 -0.289 1.810"}}, {"species": "AuMe2⁺", "spin": "singlet", "spins_relaxed": ["singlet", "triplet"], "starts_relaxed": {"by the learned potential": 22, "by DFT": 3}, "in_ωB97X-D3(BJ)": {"parts": [{"part": "Au", "count": 1, "Hirshfeld_charge_e": 0.67}, {"part": "Me", "count": 2, "distances_Å": {"Au–C": 2.032}, "Hirshfeld_charge_e": 0.17}], "angles_degrees": {"C–Au–C": [91]}, "zero_point_energy_eV": 1.995, "atoms_Å": "Au 0.000 0.000 0.000; C -0.621 -0.616 -1.834; H -1.683 -0.402 -1.909; H -0.382 -1.671 -1.932; H -0.013 0.017 -2.487; C -1.171 -1.386 0.914; H -0.793 -2.367 0.638; H -0.999 -1.146 1.967; H -2.198 -1.214 0.606"}}, {"species": "AuMe2⁻", "spin": "singlet", "spins_relaxed": ["singlet", "triplet"], "starts_relaxed": {"by the learned potential": 18, "by DFT": 3}, "in_ωB97X-D3(BJ)": {"parts": [{"part": "Au", "count": 1, "Hirshfeld_charge_e": -0.06}, {"part": "Me", "count": 2, "distances_Å": {"Au–C": 2.103}, "Hirshfeld_charge_e": -0.47}], "angles_degrees": {"C–Au–C": [180]}, "zero_point_energy_eV": 1.882, "atoms_Å": "Au 0.000 0.000 0.000; C 0.385 0.545 -1.994; H -0.394 1.209 -2.401; H 0.434 -0.329 -2.662; H 1.342 1.079 -2.102; C -0.385 -0.545 1.994; H -0.467 -1.636 2.118; H 0.410 -0.209 2.678; H -1.326 -0.114 2.369"}}], "run_times": ["search over shapes, conformers and spins, with the learned potential OrbMol-v2 (9 atoms): 13 s on 4 vCPUs (AMD EPYC).", "ωB97X-D3(BJ) relaxations of a neutral species, with its vibrations, and its single points in four functionals and with spin–orbit coupling, and its ions at that structure, its Hartree–Fock orbitals and its dipole in small fields, in PySCF, 3 runs (4 to 9 atoms): 35 to 648 s each on 4 vCPUs (AMD EPYC).", "CCSD(T) in a quadruple-zeta basis, in PySCF, 6 runs (9 atoms): 99 to 491 s each on 16 vCPUs (AMD EPYC).", "search over the ions' shapes, conformers and spins, with the learned potential OrbMol-v2, 3 runs (4 to 9 atoms): 14 to 24 s each on 4 vCPUs (AMD EPYC, Intel Xeon).", "ωB97X-D3(BJ) relaxations of a cation, with its vibrations, and its single points in four functionals and with spin–orbit coupling, in PySCF, 3 runs (4 to 9 atoms): 17 to 258 s each on 4 vCPUs (AMD EPYC, Intel Xeon).", "ωB97X-D3(BJ) relaxations of an anion, with its vibrations, and its single points in four functionals and with spin–orbit coupling, in PySCF, 3 runs (4 to 9 atoms): 29 to 392 s each on 4 vCPUs (AMD EPYC, Intel Xeon).", "CCSD(T) in a quadruple-zeta basis, in PySCF, 3 runs (5 atoms): 111 to 429 s each on 8 vCPUs (AMD EPYC, Intel Xeon).", "CCSD(T) in a quadruple-zeta basis, in PySCF, 3 runs (4 atoms): 9 to 14 s each on 4 vCPUs (AMD EPYC)."]}